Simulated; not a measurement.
{"formula": "SrBi3", "space_group": "Pm-3m", "property": "phonon-limited electrical resistivity", "method": {"name": "Harmonic phonons and their coupling to the electrons by linear response in PBEsol, with spin–orbit coupling, and then the Boltzmann equation, whose result our own script scales to the converged plasma energy", "program": "dft", "known_error": "In our tests on 16 heavy metals it gave 0.6 to 1.3 times the measured resistivities, and typically 0.85 times."}, "notes": ["The mesh of phonons stands for a supercell 15 Å wide. The electrons' smearing of 0.4 eV, with which the phonons were calculated, can hide a weak charge-density wave. For the sums over the Fermi surface, the phonons and their coupling were interpolated onto a much denser mesh.", "The wire is a square one along an edge of the cubic cell, whose walls scatter every electron diffusely. Wires in other directions may differ: in our two tests on cubic metals, they gave up to 7% more in NiAl, and about twice as much in ReO₃.", "In our tests on 19 superconductors, which were without spin–orbit coupling, λ in PBEsol missed the value inferred from experiment by a factor of 1.4 on average.", "It's in PBEsol since we don't run r²SCAN's linear response with spin–orbit coupling."], "caution": "Some of these results are doubtful; see the notes after them.", "structure": {"cell": {"a": 5.019}, "sites": [["Sr", "1a", 0, 0, 0], ["Bi", "3c", 0, 0.5, 0.5]], "relaxed_in": "r²SCAN+rVV10", "starting_structure": "a calculated one from the Materials Project"}, "values": {"resistivity_300K_microohm_cm": 47, "resistivity_rise_300K_percent_per_K": 0.34, "resistivity_77K_microohm_cm": 11, "resistivity_of_8nm_wire_along_best_of_three_axes_300K_microohm_cm": 64, "current_weighted_mean_free_path_300K_nm": 3.7, "drude_lifetime_300K_fs": 3.9, "electronic_thermal_conductivity_by_wiedemann_franz_300K_W_per_m_K": 15, "plasma_energy_eV": 5.2, "root_mean_square_fermi_speed_1e6_m_per_s": 0.78, "states_of_both_spins_at_fermi_level_per_eV_per_atom": 0.52, "electron_phonon_coupling_lambda": 1.02, "transport_electron_phonon_coupling": 1.05, "phonon_energy_below_which_half_of_the_transport_coupling_lies_meV": 5.4, "phonon_energy_below_which_half_of_the_resistivity_at_77K_lies_meV": 5.3}, "ground_state": {"method": "r²SCAN+rVV10", "program": "dft", "energy_above_hull_meV_per_atom": 35, "magnetic_order": "none"}, "notes_on_the_results": {"notes": ["The values aren't for the structure given, but for the one to which it relaxes again in PBEsol without dispersion forces or spin–orbit coupling, where its volume is 2.0% smaller.", "In μΩ cm, the resistivity is 1207 times the transport coupling, λ_tr, over the square of the plasma energy in eV, times 1.00 for how fully 300 K excites the phonons, and times 1.00 for the rest: the current favours the states that scatter least, and the bands change within kT of the Fermi level. The rise with temperature and the value at 77 K are by Ziman's formula, which at 77 K lay 10 to 80% above the full Boltzmann equation in our tests.", "The mean free path isn't scaled to the converged plasma energy, and its convergence with the mesh for the Fermi surface wasn't checked. With an eighth of the points on the mesh for the Fermi surface, the resistivity comes out within 1%, and the wire's differs by 1%. The full mesh's density of states is within 3% of the converged one. The phonons' own mesh wasn't refined. The phonons were calculated directly at none of the wavevectors that would double the primitive cell, so an instability there could be missed."]}, "run_times": {"this_property": ["PBEsol single point (4 atoms, 5×5×5 k-mesh): 2 s on 4 vCPUs (AMD EPYC 9R45).", "PBEsol relaxation, 2 runs (4 atoms, 4 steps): 5 s (500 k-points) and 12 s (13×13×13 k-mesh) on 4 vCPUs.", "PBEsol+SOC DFPT electron–phonon coupling with its ground state, Boltzmann resistivity and Eliashberg equations (4 atoms, 6×6×6 k-mesh, 3×3×3 q-mesh, 16×16×16 fine k- and q-mesh): 17 min on 60 vCPUs (Intel Xeon).", "Together these used 17 vCPU-hours."]}}